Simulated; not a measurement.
{"formula": "Sr3Co2WO9", "space_group": "C2/m", "property": "Bader charges", "method": {"name": "r²SCAN+U (U = 2.3 eV on Co and 3 eV on W), with Bader's analysis of the density", "program": "our DFT code", "known_error": "In our tests on over 100 crystals, our DFT code's and VASP's mean charges of an element differed by 0.01 e in the median, and by about 0.3 e at most, in perchlorates, where our DFT code's match a calculation with all the electrons."}, "notes": ["A Bader charge is not an oxidation state: in a salt it's usually smaller, and in an alloy it also counts how the atoms share the space.", "Our own script averages the atoms' charges, and gives any maximum of the density on a bond between two like atoms of a non-metal or metalloid to those atoms.", "The values leave out spin–orbit coupling.", "The remaining notes are on the crystal's structure and ground state.", "In our tests on oxides, the gap in r²SCAN with a U missed measured ones by 0.5 eV on average, and was about as often too wide as too narrow.", "r²SCAN+U can choose the wrong magnetic order, or give one to a crystal that really has none."], "values": {"mean_charges_e": {"Sr": 1.64, "Co": 1.73, "W": 3.17, "O": -1.28}, "mean_basin_volumes_Å3": {"Sr": 15.5, "Co": 7.5, "W": 8.3, "O": 12.4}}, "structure": {"cell": {"a": 9.607, "b": 16.564, "c": 5.598, "beta": 125.48}, "sites": [["Sr", "4i", 0.2609, 0, 0.7614], ["Sr", "8j", 0.2439, 0.3396, 0.7434], ["Co", "2a", 0, 0, 0], ["Co", "2d", 0, 0.5, 0.5], ["Co", "4g", 0, 0.3391, 0], ["W", "4h", 0, 0.1683, 0.5], ["O", "4i", 0.2384, 0, 0.2005], ["O", "8j", 0.0176, 0.4159, 0.2684], ["O", "8j", 0.0226, 0.0872, 0.2832], ["O", "8j", 0.0227, 0.2493, 0.2798], ["O", "8j", 0.2425, 0.168, 0.7856]], "relaxed_in": "r²SCAN+U (U = 2.3 eV on Co and 3 eV on W)", "starting_structure": "a calculated one from the Materials Project"}, "ground_state": {"method": "r²SCAN+U", "program": "our DFT code", "energy_above_hull_meV_per_atom": 16, "magnetic_order": "ferrimagnetic", "kind_of_order_is_decided_in_this_method": false}, "notes_on_the_results": {"notes": ["The remaining notes are on the crystal's structure and ground state.", "The crystal's relaxation began in space group Immm with 30 atoms in the primitive cell, and didn't keep that symmetry."]}, "run_times": {"this_property": ["Our DFT code, r²SCAN+U single point with Bader charges (30 atoms, 120 k-points, spin-polarised): 75 s on 16 vCPUs (AMD EPYC)."]}}